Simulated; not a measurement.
{"material": "monolayer phosphorene on Ni(110)", "family": "contacts to monolayer semiconductors", "design": {"channel": "phosphorene", "contact": "Ni", "face": "(110)"}, "method": "r²SCAN+rVV10 with PAW at 420 eV and 0.1 eV of Gaussian smearing relaxes one sheet on a slab at least 6.5 Å thick, from a structure that the learned potential PET-MAD has chosen and relaxed. A metal's values are the mean of two thicknesses. The free sheet's band edges are HSE06's, with spin–orbit shifts from r²SCAN in VASP.", "check_against_measurements": {"summary": "Against published spectra of 18 monolayers on clean conductors (such as those of Bruix et al.), hole barriers were 0.20 eV off (root mean square, and 0.64 at worst), and the change from one channel to another 0.13 eV off, while three monolayer transistors' electron barriers (Xing et al. and Liu et al.) were 0.16 to 0.63 eV under the calculated ones. The change from one contact to another is much less sure: in those spectra it was 0.23 eV off, no better than predicting no change (0.20), and in devices, mostly of thicker flakes that were calculated as one sheet, it was 0.34 eV off against 0.42, a gain that rests on one laboratory's series, with only 5 of 14 large calculated changes measured at half their size or more. One more measured contact gave no result, as its relaxation didn't settle. A later comparison, with one spectrum each of MoSSe, WSSe, PtTe₂, phosphorene, arsenene and PbI₂ (such as that of Sakano et al.), was worse: their hole barriers were 0.38 eV off (0.73 for phosphorene), and a change of channel 0.41 eV, against 0.73 for predicting none. Beyond those, only the dichalcogenides of Mo and W, PtSe₂, InSe and GaSe were compared. The other properties, the metallic compounds and most of the other contacts weren't.", "properties": {"electron barrier": {"bar": "missed, with an error of 0.23 eV in a change of contact in spectra, against 0.20 for predicting no change, though it met the bar in devices and, over all the spectra, for a change of channel", "least_change_taken_as_resolved": "0.45 eV"}, "hole barrier": {"bar": "missed, with an error of 0.23 eV in a change of contact in spectra, against 0.20 for predicting no change, though it met the bar in devices and, over all the spectra, for a change of channel", "least_change_taken_as_resolved": "0.45 eV"}}, "failed": {"a barrier's change between two contacts, against spectra": "an error in a change of 0.23 eV, against a bar of 0.40 and 0.20 for predicting no change, though it beat that against devices"}}, "no_result": "The electrons did not reach self-consistency.", "run_times": ["starting structure from the learned potential PET-MAD, 2 runs (101 to 112 atoms): 99 to 156 s each on 16 vCPUs (Intel Xeon)."]}